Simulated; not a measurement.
{"formula": "Fe5Si3", "space_group": "Im-3m", "property": "magnetic moments under pressure", "method": {"name": "r²SCAN, from cells of slightly less and more volume with the shape and atoms relaxed, at 0 K", "program": "dft", "known_error": "In our tests of r²SCAN on three strongly magnetic metals, the net moment's fall with pressure was within 12% of the measured one in two of them, but three times too small in YFe₂, and in 29 crystals whose d ln m/d ln V was 1 or more, another meta-GGA found no magnetic order in half, and typically differed by a factor of two in the rest."}, "notes": ["The remaining notes are on the crystal's structure and ground state.", "r²SCAN puts the magnetic metals Cr, Fe and Co too low in energy beside many of their compounds, so one that has been made can seem unstable, most of all where that element is among its competing phases.", "r²SCAN can give a metal moments that are too large, or that the real one lacks, and can choose the wrong order."], "caution": "Some of these results are doubtful; see the notes after them.", "structure": {"cell": {"a": 5.493}, "sites": [["Fe", "2a", 0, 0, 0], ["Fe", "8c", 0.25, 0.25, 0.25], ["Si", "6b", 0, 0.5, 0.5]], "relaxed_in": "r²SCAN", "starting_structure": "a calculated one from the Alexandria database"}, "values": {"log_moment_slope_with_log_volume": 0.3, "hydrostatic_bulk_modulus_GPa": 269}, "measured": ["Measured on Fe5Si3 (P63/mcm): bulk modulus 172 GPa (Synchrotron XRD to 96 GPa)."], "ground_state": {"method": "r²SCAN", "program": "dft", "energy_above_hull_meV_per_atom": 44, "magnetic_order": "ferromagnetic"}, "notes_on_the_results": {"notes": ["With 2% less and more volume (steps of 0.02 in ln V), and the shape and atoms relaxed, in the same magnetic order, the pressure changes by +5.63 and −5.14 GPa, which is a bulk modulus of 269 GPa.", "The integral of the spin density's size, which is 0.61 μB per atom, changes by −0.58% when squeezed and by +0.60% when stretched, so d ln m/d ln V is 0.30. The net moment doesn't change.", "Its elastic constants didn't settle whether the structure is mechanically stable, and these results are for it with its symmetry kept.", "The remaining notes are on the crystal's structure and ground state.", "Another structure of this formula, a measured one (COD 9009219) in space group P6_3/mcm, lies 37 meV per atom below the crystal."]}, "run_times": {"this_property": ["r²SCAN relaxation in a fixed cell, 3 runs (8 atoms, 11×11×11 k-mesh, spin-polarised, 1 step): 7 to 8 s each on 16 vCPUs, summing to 22 s."]}}